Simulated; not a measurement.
{"formula": "Ti5InBi2", "space_group": "I4/mcm", "property": "relaxed structure and formation energy", "method": {"name": "r²SCAN", "program": "dft", "known_error": "On compounds other than oxides and halides in our tests, it missed measured formation enthalpies by 0.06 eV per atom and volumes by 1.6% on average. Its competing phases and elements may have used any of our builds. Put on one zero, their energies agreed within 0.13 meV per atom in nine of ten, but about one magnetic run in fifty ended in another state."}, "notes": ["A learned potential took the relaxation's first steps, and DFT finished it. No distortion of lower symmetry was looked for, except any that an order of spins or orbitals brings, so the crystal may be unstable against one.", "The values with spin–orbit coupling rest on a further run, with no atom moved. All the others leave it out. In our tests on four compounds of Pb, formation energies lay 0.12 eV per atom below measured enthalpies on average without the coupling, and 0.03 below with it.", "The hull is built from a list of measured and predicted phases of these elements, in the same method. Most of those were relaxed by a learned potential and then loosely by DFT, which in a few left the potential's cell as it was.", "In our tests the cohesive energies of 22 transition metals missed by 0.4 eV per atom on average, and a compound carries its elements' errors in proportion.", "Without spin–orbit coupling, which lowers free atoms of Tl, Pb, Bi and Po, the cohesive energy is too high.", "The states at the Fermi level are averaged over about 0.1 eV.", "A label such as Ti1 counts that element's sites, in the structure's order.", "The formation energy is relative to ω-Ti (lower in r²SCAN than its usual form), tetragonal In and rhombohedral Bi.", "Our list of phases has no other structure of this formula, so none was compared."], "structure": {"cell": {"a": 10.713, "c": 5.429}, "sites": [["Ti", "4b", 0, 0.5, 0.25], ["Ti", "16k", 0.0761, 0.2279, 0], ["In", "4a", 0, 0, 0.25], ["Bi", "8h", 0.1648, 0.6648, 0]], "relaxed_in": "r²SCAN", "before_relaxation": {"source": "a guess, made by putting other elements into another crystal's structure, and relaxing or resizing it with learned potentials", "space_group": "I4/mcm", "cell": {"a": 10.758, "c": 5.373}, "sites": [["Ti", "4b", 0, 0.5, 0.25], ["Ti", "16k", 0.0745, 0.2262, 0], ["In", "4a", 0, 0, 0.25], ["Bi", "8h", 0.1658, 0.6658, 0]]}}, "values": {"formation_energy_eV_per_atom": -0.228, "energy_above_hull_meV_per_atom": 24, "cohesive_energy_eV_per_atom": 4.03, "band_gap_eV": 0.0, "states_at_fermi_level_per_eV_per_atom": 0.82, "unenhanced_sommerfeld_coefficient_mJ_per_K2_per_mol_of_atoms": 1.94, "density_g_per_cm3": 8.23, "volume_Å3_per_atom": 19.47, "magnetic_order": "none", "formation_energy_with_spin_orbit_eV_per_atom": -0.201, "band_gap_with_spin_orbit_eV": 0.0, "states_at_fermi_level_with_spin_orbit_per_eV_per_atom": 0.83, "dimensions_of_bonding": 3, "is_polar": false, "nearest_neighbours_Å": {"In–In": 2.71, "Ti–Ti": 2.71, "Ti–Bi": 2.83}, "neighbours": {"Ti1": "10 Ti (2 at 2.71 and 8 at 3.32 Å) and 4 Bi at 2.84 Å", "Ti2": "4 Bi (1 at 2.83, 1 at 2.86 and 2 at 3.10 Å), 2 In at 2.91 Å and 5 Ti (1 at 2.97, 2 at 3.17 and 2 at 3.32 Å)", "In": "2 In at 2.71 Å and 8 Ti at 2.91 Å", "Bi": "10 Ti at 2.83 to 3.10 Å"}, "shortest_distances_of_other_pairs_Å": {"Bi–Bi": 3.75}, "lowest_mixture_of_other_formulas": [{"formula": "Ti2Bi", "space_group": "I4/mmm", "share_of_atoms": 0.75, "formation_energy_eV_per_atom": -0.248, "structure_is_from": "the Materials Project"}, {"formula": "TiIn", "space_group": "P4/mmm", "share_of_atoms": 0.25, "formation_energy_eV_per_atom": -0.263, "structure_is_from": "the Materials Project"}], "energy_above_that_mixture_meV_per_atom": 24}, "notes_on_the_results": {"notes": ["The relaxed crystal is itself among the listed phases, one built by analogy with a form of Ti₅InSb₂.", "No lower state came from starting with parallel or opposed spins. The first, coarse run had moments, which died in the relaxation."]}, "run_times": {"relaxation_and_ground_state": ["The learned potential PET-MAD, first guess at the structure, which DFT may not use (16 atoms): 10 s on 4 vCPUs (AMD EPYC).", "r²SCAN single point, 3 runs (16 atoms): from 18 s (160 k-points, light settings) to 40 s (45 k-points, spin-polarised) on 4 vCPUs (AMD EPYC), summing to 92 s.", "r²SCAN single point, 8 runs (spin-polarised, light settings): from 11 s to 31 s (both of those: 16 atoms, 160 k-points) on 16 vCPUs (AMD EPYC), summing to 2.5 min.", "r²SCAN relaxation, 2 runs (16 atoms, 160 k-points, spin-polarised, 5 steps): 34 to 35 s each on 16 vCPUs (AMD EPYC).", "r²SCAN single point with band energies (16 atoms, 160 k-points, bands at 82 k-points): 14 s on 16 vCPUs (AMD EPYC).", "r²SCAN single point with density of states (16 atoms, 81 k-points, 648-point k-mesh for the density of states): 12 s on 16 vCPUs (AMD EPYC).", "r²SCAN+SOC single point with density of states (16 atoms, 81 k-points, 648-point k-mesh for the density of states): 41 s on 16 vCPUs (AMD EPYC).", "Together these used 84 vCPU-minutes."]}}